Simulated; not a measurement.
{"formula": "NaCuMnSe2", "space_group": "P3m1", "property": "phonon spectrum", "method": {"name": "harmonic phonons by finite displacements in r²SCAN", "program": "The DFT code for the forces and phonopy 4.13 for the interpolation, with our own scripts for the force constants and sums", "known_error": "In our tests of r²SCAN on magnetic insulators, mostly with a U, the highest optical frequency at Γ, without any longitudinal shift, was typically 1% from the measured one and at worst 35% (17 crystals), and the entropy, which lacks the spins' part, up to 22% too low (4)."}, "notes": ["The force constants are from frozen waves at 8 distinct wavevectors, on a superlattice that is at least 8 Å across.", "In its magnetic state the force constants repeat in a cell 2 times the primitive one, in which modes are counted.", "The LO–TO splitting is from Born charges and ε∞ found by perturbation theory with PBEsol+U, on the crystal as relaxed in PBEsol+U, with a U of 3.9 eV on Mn, so the longitudinal modes and the highest frequency are less sure than the rest.", "The modes are counted in a larger cell than the crystal's primitive one, and each wave holds several of the crystal's own. So Γ, the zone's boundary and a wave that doubles the cell are here the larger cell's, and no frequency counts as the crystal's value at one of those.", "On a superlattice under 10 Å across the displacements may be off by 5% or more, since it has few of the long waves on which they rest.", "The sums over the modes are given whether or not the crystal survives to each temperature, and leave out anharmonicity, thermal expansion and the spins' part.", "An instability between the calculated wavevectors could be missed, as could a weak one to a uniform strain.", "The Debye temperature is that of a Debye spectrum with the same mean frequency, and can lie far from the usual one, which rests on the sound waves.", "The dispersion's lines are in the reciprocal axes of the conventional cell, and run from Γ up to the wave that doubles the cell in which modes are counted, so each point also has the modes that are folded onto it. A point with * is interpolated, which is least sure for the lowest branches, and can make a real mode imaginary. At ζ = 0 the longitudinal modes have their shift for that direction. On a superlattice under 10 Å across, a low mode with * can be off by half or more, as one was in our test of HfVGe. The moments make some equivalent directions unlike. Each line is only one of those, and its indices don't say which.", "Wavevectors q are in the reciprocal axes of the conventional cell.", "The remaining notes are on the crystal's structure and ground state.", "r²SCAN can choose the wrong magnetic order, or give one to a crystal that really has none."], "caution": "The crystal's structure or ground state is in some doubt; see the notes after the results.", "values": {"has_imaginary_modes": false, "highest_frequency_cm-1": 263, "dispersion_in_the_larger_cell_cm-1": {"(ζ, 0, 0)": {"ζ = 0": [0, 0, 0, 55, 59, 62, 64, 72, 83, 84, 86, 114, 124, 124, 127, 131, 148, 153, 160, 166, 168, 172, 175, 182, 198, 207, 208, 226, 238, 250], "ζ = 1/4*": [40, 44, 57, 66, 67, 72, 77, 81, 83, 89, 100, 108, 123, 129, 132, 137, 144, 152, 161, 167, 168, 171, 178, 181, 200, 206, 210, 222, 237, 243], "ζ = 1/2": [54, 54, 60, 60, 70, 70, 82, 82, 85, 85, 114, 114, 127, 127, 132, 132, 161, 161, 165, 165, 175, 175, 182, 182, 201, 201, 211, 211, 238, 238]}, "(ζ, ζ, 0)": {"ζ = 0": [0, 0, 0, 55, 59, 62, 64, 72, 83, 84, 86, 114, 124, 124, 127, 131, 148, 154, 160, 165, 167, 172, 175, 182, 202, 207, 208, 224, 238, 250], "ζ = 1/3*": [46, 54, 59, 70, 74, 76, 80, 81, 84, 95, 100, 111, 124, 134, 135, 138, 145, 152, 163, 166, 170, 172, 179, 182, 199, 200, 211, 221, 237, 241], "ζ = 1/2": [54, 54, 60, 60, 70, 70, 82, 82, 85, 85, 114, 114, 127, 127, 132, 132, 161, 161, 165, 165, 175, 175, 182, 182, 201, 201, 211, 211, 238, 238]}, "(0, 0, ζ)": {"ζ = 0": [0, 0, 0, 55, 59, 62, 64, 72, 83, 84, 89, 114, 124, 124, 127, 131, 153, 154, 156, 160, 166, 174, 182, 196, 201, 205, 208, 208, 238, 260], "ζ = 1/4*": [22, 22, 38, 53, 57, 57, 59, 75, 76, 89, 91, 113, 124, 125, 127, 132, 148, 153, 154, 157, 166, 177, 182, 196, 204, 204, 208, 208, 239, 262], "ζ = 1/2": [36, 36, 48, 50, 52, 54, 55, 73, 78, 90, 94, 113, 124, 125, 126, 133, 137, 153, 154, 158, 167, 175, 183, 196, 204, 205, 207, 208, 239, 263]}}, "density_of_states": {"bin_width_cm-1": 20, "percent_of_modes": [0, 2, 10, 14, 9, 5, 13, 8, 15, 5, 11, 4, 3, 0]}, "mean_frequency_cm-1": 135, "mean_frequency_by_element_cm-1": {"Na": 143, "Cu": 93, "Mn": 162, "Se": 137}, "debye_temperature_of_the_mean_frequency_K": 258, "widest_gap_cm-1": 10, "branch_groups": [{"branches": 12, "range_cm-1": [0, 114], "kinetic_energy_percent": {"Se": 40, "Cu": 38, "Mn": 19}}, {"branches": 16, "range_cm-1": [122, 227], "kinetic_energy_percent": {"Se": 40, "Na": 35, "Mn": 16}}, {"branches": 2, "range_cm-1": [237, 263], "kinetic_energy_percent": {"Mn": 58, "Se": 39}}], "zero_point_energy_meV_per_atom": 25.0, "vibrational_free_energy_meV_per_atom": {"50 K": 24, "100 K": 19, "200 K": -5, "298 K": -41, "600 K": -193, "1000 K": -454}, "vibrational_entropy_J_per_K_mol_atoms": {"50 K": 5.6, "100 K": 15.3, "200 K": 29.7, "298 K": 39.1, "600 K": 56.2, "1000 K": 68.8}, "isochoric_heat_capacity_J_per_K_mol_atoms": {"50 K": 9.8, "100 K": 18.1, "200 K": 22.8, "298 K": 23.9, "600 K": 24.7, "1000 K": 24.9}, "isochoric_specific_heat_at_298_K_J_per_g_K": 0.4, "mean_on_site_force_constant_N_per_m": {"Na": 29, "Cu": 39, "Mn": 101, "Se": 105}, "rms_displacement_along_one_axis_at_298_K_Å": {"Na": 0.146, "Cu": 0.151, "Mn": 0.121, "Se": 0.111}, "rms_displacement_along_one_axis_at_0_K_Å": {"Na": 0.074, "Cu": 0.059, "Mn": 0.051, "Se": 0.045}, "rms_displacement_by_axis_at_298_K_Å": {"Na": {"c": 0.14, "perpendicular to c": 0.149}, "Cu": {"c": 0.18, "perpendicular to c": 0.134}, "Mn": {"c": 0.117, "perpendicular to c": 0.123}, "Se": {"c": 0.116, "perpendicular to c": 0.109}}}, "structure": {"cell": {"a": 4.091, "c": 7.163}, "sites": [["Na", "1a", 0, 0, 0], ["Cu", "1b", "1/3", "2/3", 0.3532], ["Mn", "1c", "2/3", "1/3", 0.59], ["Se", "1b", "1/3", "2/3", 0.7217], ["Se", "1c", "2/3", "1/3", 0.2446]], "relaxed_in": "r²SCAN", "starting_structure": "a calculated one from the Materials Project"}, "ground_state": {"method": "r²SCAN", "program": "dft", "energy_above_hull_meV_per_atom": 12, "magnetic_order": "antiferromagnetic"}, "notes_on_the_results": {"notes": ["At Γ the optical modes are at 55, 59, 62, 64, 72, 83, 84, 86, 114, 124, 124, 127, 131, 148, 153, 154, 160, 166, 172, 174, 182, 196, 205, 208, 208, 238 and 250 cm⁻¹. That is without the field of a longitudinal wave, with which the highest is 260 cm⁻¹.", "On the zone's boundary, where a wave doubles the cell, the lowest mode at each point is 36 cm⁻¹ at q = (0, 0, 1/2), 43 cm⁻¹ at q = (1/4, 0, 0), 47 cm⁻¹ at q = (1/4, 0, 1/2), 51 cm⁻¹ at q = (1/2, 0, 1/2), 54 cm⁻¹ at q = (1/2, 0, 0), 56 cm⁻¹ at q = (1/4, 1/4, 1/2) and 58 cm⁻¹ at q = (1/4, 1/4, 0). The softest has 52% of its kinetic energy on Se, 30% on Cu and 16% on Mn, and moves the atoms mostly perpendicular to c.", "The forces are those of its calculated antiferromagnetic order at 0 K.", "The remaining notes are on the crystal's structure and ground state.", "The crystal lies 12 meV per atom above another structure of this formula, one from our own calculations in space group C2/m.", "A non-collinear magnetic order, of which none was calculated, is likely to be lower.", "Without a U, the gap in r²SCAN of a compound with moments on an open d shell can be several times too narrow."]}, "run_times": {"this_property": ["r²SCAN single point, 136 runs (spin-polarised): from 17 s (20 atoms, 64 k-points) to 2.6 min (40 atoms, 32 k-points) on 16 vCPUs, summing to 2.8 h.", "PBEsol+U single point, 3 runs (20 atoms, spin-polarised): from 20 s (16 k-points, light settings) to 39 s (36 k-points) on 4 vCPUs (Intel Xeon), summing to 81 s.", "PBEsol+U single point, 2 runs (20 atoms, spin-polarised): 47 s (96 k-points) and 54 s (128 k-points) on 16 vCPUs (Intel Xeon).", "PBEsol+U relaxation (20 atoms, 48 k-points, spin-polarised, 6 steps): 47 s on 16 vCPUs (Intel Xeon).", "PBEsol+U search for the lowest filling of the orbitals (20 atoms, 8 k-points, spin-polarised, light settings): 25 s on 4 vCPUs (Intel Xeon).", "PBEsol+U single point with band energies, 2 runs (20 atoms, 96 k-points, spin-polarised): 42 s (bands at 5 k-points) and 2.3 min (bands at 129 k-points) on 16 vCPUs (Intel Xeon).", "PBEsol+U DFPT permittivity and Born charges with their ground state (20 atoms, 96 k-points, further k-points of its own for the field's response, spin-polarised): 11 min on 16 vCPUs (Intel Xeon).", "phonopy, phonon spectrum and thermal properties from given force constants (10 atoms): 2 s on 4 vCPUs (AMD EPYC).", "phonopy, phonon density of states from given force constants (10 atoms): 2 s on 4 vCPUs (AMD EPYC).", "phonopy, phonon dispersion from given force constants (10 atoms): 1 s on 4 vCPUs (AMD EPYC).", "Together these used 49 vCPU-hours."]}}